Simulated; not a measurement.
{"formula": "AuSnIrSe3", "space_group": "Cmcm", "property": "Mössbauer parameters", "of": {"nucleus": "197Au"}, "method": {"name": "r²SCAN", "program": "dft", "known_error": "Those of linear gold(I) were 11 to 38% too small, and those of square-planar gold(III) up to 1.9 mm/s off, most of all where the measured one is near zero."}, "notes": ["Spin–orbit coupling is left out, which can move the gradients at and beside Au, Sn and Ir. In our tests it moved some heavy elements' by next to nothing, and Bi's in Bi₂Se₃ by over half.", "Where the asymmetry is near 1, the signs and Vzz's axis say little."], "values": {"sites": {"Au": {"isomer_shift_mm_per_s": null, "quadrupole_splitting_mm_per_s": -3.13, "Vzz_1e21_V_per_m2": -26.5, "asymmetry": 0.85, "Vzz_axis": "along c"}}}, "structure": {"cell": {"a": 3.79, "b": 15.283, "c": 9.627}, "sites": [["Au", "4c", 0, 0.3065, 0.25], ["Sn", "4c", 0, 0.6759, 0.25], ["Ir", "4a", 0, 0, 0], ["Se", "4c", 0, 0.0457, 0.25], ["Se", "8f", 0, 0.3935, 0.0241]], "relaxed_in": "r²SCAN", "starting_structure": "a calculated one from the Open Quantum Materials Database"}, "ground_state": {"method": "r²SCAN", "program": "dft", "energy_above_hull_meV_per_atom": 116, "magnetic_order": "none"}, "notes_on_the_results": {"notes": ["The parameters are for atoms at rest. Velocities are for the γ ray of 77.3 keV. The splitting has the sign of eQVzz, for the ground level's tabulated quadrupole moment Q of +547 mb (Stone, IAEA, INDC(NDS)-0833, 2021).", "At Au the isomer shift comes out as +1.35 mm/s.", "By Löwdin's projections in the DFT code, Au's d orbitals hold 9.70 electrons, and dxy + dx²−y² − (dxz + dyz)/2 − dz² is −0.01, with z along the axis of Vzz. These counts move charge from anions to cations, so they compare only between sites with like neighbours, and to about 0.03 electron. A positive imbalance makes Vzz more positive, but uneven p orbitals, which aren't counted, often outweigh it.", "The isomer shift is against a source in Pt, from the density at the nucleus by a straight line that is fitted to the measured shifts of 12 sites. It misses those by nearly a fifth of their range, so the shift isn't given as a value."]}, "run_times": {"this_property": ["r²SCAN single point with electric field gradients (12 atoms, 864 k-points): 86 s on 4 vCPUs (Intel Xeon).", "r²SCAN single point with electric field gradients on a coarser k-mesh as a check (12 atoms, 320 k-points): 49 s on 4 vCPUs (Intel Xeon).", "r²SCAN single point (12 atoms, 320 k-points): 22 s on 16 vCPUs (AMD EPYC).", "Together these used 15 vCPU-minutes."]}}